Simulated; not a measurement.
{"formula": "MgF2", "space_group": "P4_2/mnm", "property": "the elastic constants, and the bulk, shear and Young's moduli", "method": {"name": "small strains, starting from the crystal as relaxed in rev-vdW-DF2", "program": "VASP 6.6.1", "run_in": "rev-vdW-DF2", "as_run": ["VASP strained the relaxed crystal, in rev-vdW-DF2."], "in_general": "The cell is strained slightly along each independent direction, its atoms are relaxed, and the elastic constants are read from the stresses, in the ground state's own method and magnetic order. The moduli are Hill's means for a dense polycrystal at 0 K. They say how a perfect crystal gives at first, and nothing of when it yields or breaks. Our DFT code, VASP or ABINIT gives the forces and stresses, and our own scripts fit the constants to them. Outside our DFT code they also relax the atoms, and they correct VASP's stress for its cutoff."}, "notes": ["VASP strained the relaxed crystal, in rev-vdW-DF2."], "structure": {"cell": {"a": 4.662, "c": 3.076}, "sites": [["Mg", "2a", 0, 0, 0], ["F", "4f", 0.3031, 0.3031, 0]], "relaxed_in": "rev-vdW-DF2", "starting_structure": "a measured one from the Crystallography Open Database"}, "values": {"bulk_modulus_in_GPa": 96, "shear_modulus_in_GPa": 51, "Young's_modulus_in_GPa": 130}, "notes_on_the_results": {"notes": ["Elastic constants in GPa (atoms relaxed under strains of about 1%, x along a and y in the plane of a and b): C₁₁ = 131, C₁₂ = 86.7, C₁₃ = 59.1, C₃₃ = 195, C₄₄ = 52.8, C₆₆ = 93.2.", "A polycrystal, by Hill's mean: bulk modulus 96.0 GPa, shear modulus 51.1 GPa, Young's modulus 130 GPa, Poisson's ratio 0.27."]}, "run_times": {"this_calculation": ["The learned potential PET-OMat, finite-difference Hessian to precondition DFT's relaxation, 4 runs (6 atoms): 9 to 10 s each on 4 vCPUs (AMD EPYC), summing to 37 s.", "VASP, rev-vdW-DF2 relaxation in a fixed cell for the elastic constants, 4 runs (6 atoms, 300 k-points): from 50 s (2 steps) to 2.6 min (4 steps) on 16 vCPUs, summing to 6.7 min.", "Together these used 1.8 vCPU-hours."]}}